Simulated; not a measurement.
{"material": "amorphous Ge₅₄Ti₄₆ oxide", "family": "optical oxide films and glasses", "design": {"base": "Ti", "second": "Ge", "second_percent": 54, "third": null, "third_percent": 0, "fourth": null, "fourth_percent": 0}, "nominal_atomic_percent": {"Ge": 18.0, "O": 66.67, "Ti": 15.33}, "method": "One cell of this glass, which learned potentials quenched from the melt and DFT then relaxed. One cell's values scatter about the glass's. Springs kept the hot anions from pairing. So fast a quench leaves more disorder than a real glass has, and the composition may really crystallise or unmix. VASP then calculated the cells in r²SCAN+rVV10 at one k-point, without spin. A cell counts as relaxed if no force is over 0.15 eV/Å. A learned potential proposes how the ions follow a strain or a field, and directions in which it slides are pinned. That can leave one cell's modulus a fifth too high. The moduli are Voigt's averages, an upper bound. Neighbours are counted within 1.32 times the cation's usual distance to its three nearest anions, and their means are over the cations. The mean bond length averages each kind of bond's median. The formation energy is from the elements' crystals and molecules, whose runs had their own cutoff and k-meshes, with no correction. The electrons' responses are plain r²SCAN's. The spectrum is of independent electrons on a finer mesh, with the empty bands raised by HSE06's shift. Tauc's line is fitted where α is 30,000 to 200,000 per cm, and no gap is given where it ends well below the cells' lowest transitions. The index is at 633 nm, from ε∞ in a finite field, with that spectrum's dispersion.", "check_against_measurements": {"summary": "Against measurements on dense films and bulk glasses of oxides and oxynitrides, this method's mean error, and its root-mean-square error in a change, were: density 1% low and 5% (45 cases); Young's modulus 18% low and 21% (29 cases); index 1% high and 3% (34 cases); dielectric constant κ 3% low and 37% (76 cases); Tauc gap 13% low and 23% (31 cases, and 1 with no value). Over amorphous materials of all sorts, they were 1% high and 2% for 50 bond lengths, and 1% high and 13% for 53 coordination numbers. No formation energy or thermal conductivity was compared.", "properties": {"density": {"bar": "met", "least_change_taken_as_resolved": "12%"}, "Young's modulus": {"bar": "missed, with an error in a change of 21% (23% among films), against a bar of 11% and 64% for predicting no change", "least_change_taken_as_resolved": "26%"}, "refractive index": {"bar": "missed, with an error in a change of 4.1% among films, against a bar of 3.5% and 19% for predicting no change", "least_change_taken_as_resolved": "7%"}, "dielectric constant κ": {"bar": "missed, with an error in a change of 37% (45% among films), against a bar of 15% and 90% for predicting no change", "least_change_taken_as_resolved": "57%"}, "Tauc gap": {"bar": "missed, with an error in a change of 23%, against a bar of 9% and 39% for predicting no change", "least_change_taken_as_resolved": "26%"}, "mean bond length": {"bar": "missed, with an error in a change of 2.7% among films, against a bar of 2% and 22% for predicting no change", "least_change_taken_as_resolved": "4%"}, "mean coordination number": {"bar": "missed, with an error in a change of 13% (15% among films), against a bar of 10% and 69% for predicting no change", "least_change_taken_as_resolved": "17%"}}}, "atoms_in_the_cell": {"Ge": 18, "O": 66, "Ti": 15}, "density_g_per_cm3": 4.206, "youngs_modulus_gpa": 92.42, "mean_coordination": 4.818, "mean_bond_length_angstrom": 1.841, "formation_energy_ev_per_atom": -2.41, "static_dielectric_constant": 14.437, "refractive_index": 2.041, "tauc_gap_ev": 4.298, "bulk_modulus_gpa": 69.42, "shear_modulus_gpa": 36.155, "electronic_dielectric_constant": 3.991, "hse06_gap_between_levels_at_gamma_ev": 4.227, "failures": [], "structure_from_the_learned_potential": {"cubic_cell_side_angstrom": 10.734, "positions_angstrom": {"Ge": [[6.949, 3.655, 0.784], [0.916, 3.113, 5.984], [8.872, 10.633, 1.326], [2.891, 7.903, 10.487], [7.011, 8.495, 0.49], [6.357, 5.634, 6.151], [5.553, 2.783, 5.448], [0.403, 1.064, 3.627], [3.742, 8.937, 4.433], [3.874, 0.19, 6.435], [10.415, 6.153, 1.648], [9.343, 9.292, 7.821], [6.834, 3.482, 8.47], [5.686, 10.258, 2.448], [8.269, 6.163, 9.8], [9.821, 8.396, 5.038], [2.867, 1.265, 1.765], [3.883, 6.795, 2.404]], "O": [[4.917, 3.597, 8.469], [7.634, 7.904, 2.009], [1.817, 7.774, 7.359], [2.916, 2.737, 2.746], [5.777, 7.244, 6.392], [9.385, 6.541, 0.338], [0.348, 2.344, 7.682], [9.118, 0.277, 8.243], [10.209, 9.457, 1.379], [2.909, 3.686, 9.801], [8.241, 2.749, 1.581], [0.937, 4.364, 4.565], [4.802, 9.425, 6.7], [10.253, 8.345, 8.911], [0.269, 2.627, 2.829], [5.17, 3.614, 0.942], [3.547, 8.829, 9.102], [7.63, 5.741, 4.906], [0.252, 8.928, 3.853], [7.175, 5.146, 1.832], [3.454, 7.489, 5.348], [1.619, 6.872, 9.921], [4.304, 0.551, 2.545], [2.878, 5.479, 2.852], [7.524, 4.572, 10.034], [5.432, 6.701, 3.187], [10.126, 6.797, 5.708], [5.448, 9.432, 4.054], [5.148, 4.48, 5.556], [7.992, 9.833, 10.716], [2.513, 3.478, 6.636], [7.289, 0.268, 2.333], [5.478, 9.205, 1.034], [0.476, 4.589, 1.49], [4.295, 1.623, 5.559], [1.415, 1.886, 0.73], [8.059, 8.505, 4.747], [1.01, 0.199, 9.258], [9.513, 0.624, 3.025], [6.436, 2.408, 3.999], [3.13, 8.384, 2.865], [3.667, 1.105, 0.039], [7.822, 8.501, 7.507], [0.932, 1.505, 5.217], [10.134, 9.587, 6.288], [3.995, 6.9, 0.652], [3.371, 0.613, 8.048], [8.56, 2.812, 8.203], [9.662, 1.12, 0.246], [8.856, 1.628, 5.264], [9.504, 6.22, 3.153], [10.425, 3.281, 9.926], [2.809, 10.204, 5.212], [1.02, 7.236, 1.763], [7.063, 5.075, 7.639], [2.266, 9.403, 0.484], [6.465, 2.428, 9.945], [6.605, 2.49, 6.853], [3.795, 6.068, 7.918], [7.062, 10.708, 6.357], [9.454, 5.846, 8.534], [8.87, 3.753, 3.929], [10.085, 4.075, 6.319], [1.095, 5.021, 8.142], [6.956, 7.31, 9.928], [1.653, 0.181, 2.697]], "Ti": [[10.201, 4.124, 8.263], [2.751, 10.588, 9.589], [3.088, 4.384, 8.115], [7.254, 6.425, 3.009], [6.776, 8.931, 6.065], [1.743, 4.093, 2.931], [9.588, 5.199, 4.837], [10.585, 2.666, 0.967], [3.677, 7.695, 7.148], [0.985, 9.011, 2.157], [0.657, 6.944, 8.411], [10.402, 1.383, 9.107], [8.164, 1.335, 6.808], [8.172, 2.196, 3.512], [4.47, 2.822, 10.188]]}}, "structure_relaxed_by_dft": {"cubic_cell_side_angstrom": 10.675, "positions_angstrom": {"Ge": [[6.921, 3.629, 0.796], [0.928, 3.066, 5.98], [8.799, 10.533, 1.307], [2.922, 7.839, 10.421], [6.918, 8.446, 0.446], [6.307, 5.624, 6.129], [5.512, 2.786, 5.388], [0.398, 0.969, 3.647], [3.7, 8.88, 4.402], [3.817, 0.218, 6.376], [10.33, 6.137, 1.636], [9.275, 9.239, 7.788], [6.79, 3.462, 8.441], [5.636, 10.183, 2.424], [8.2, 6.139, 9.704], [9.792, 8.363, 4.992], [2.838, 1.255, 1.753], [3.879, 6.731, 2.399]], "O": [[4.875, 3.57, 8.445], [7.557, 7.894, 1.983], [1.821, 7.804, 7.332], [2.914, 2.734, 2.716], [5.722, 7.236, 6.336], [9.316, 6.521, 0.313], [0.37, 2.329, 7.669], [9.06, 0.292, 8.203], [10.139, 9.351, 1.332], [2.879, 3.708, 9.796], [8.244, 2.732, 1.569], [0.956, 4.328, 4.581], [4.772, 9.411, 6.652], [10.175, 8.282, 8.881], [0.278, 2.555, 2.843], [5.137, 3.593, 0.996], [3.582, 8.786, 9.048], [7.603, 5.706, 4.909], [0.279, 8.975, 3.835], [7.17, 5.12, 1.845], [3.398, 7.43, 5.319], [1.62, 6.832, 9.864], [4.267, 0.543, 2.546], [2.852, 5.44, 2.858], [7.493, 4.536, 9.986], [5.412, 6.653, 3.215], [10.122, 6.778, 5.701], [5.423, 9.362, 4.039], [5.091, 4.481, 5.52], [7.927, 9.764, 10.604], [2.535, 3.437, 6.626], [7.225, 0.272, 2.282], [5.386, 9.155, 0.99], [0.416, 4.546, 1.519], [4.261, 1.613, 5.454], [1.389, 1.856, 0.696], [8.025, 8.446, 4.694], [0.994, 0.118, 9.183], [9.445, 0.58, 3.006], [6.441, 2.433, 3.96], [3.122, 8.333, 2.82], [3.659, 1.092, 0.037], [7.742, 8.474, 7.46], [0.965, 1.452, 5.218], [10.088, 9.547, 6.265], [4.01, 6.808, 0.64], [3.339, 0.647, 7.998], [8.507, 2.801, 8.159], [9.609, 1.081, 0.241], [8.872, 1.655, 5.23], [9.457, 6.249, 3.163], [10.359, 3.258, 9.889], [2.75, 10.145, 5.17], [1.036, 7.176, 1.76], [6.987, 5.082, 7.637], [2.265, 9.337, 0.473], [6.417, 2.406, 9.925], [6.562, 2.493, 6.802], [3.802, 6.056, 7.9], [7.039, 0.005, 6.26], [9.396, 5.809, 8.453], [8.868, 3.774, 3.878], [10.018, 4.035, 6.293], [1.092, 5.01, 8.078], [6.852, 7.247, 9.84], [1.653, 0.148, 2.662]], "Ti": [[10.148, 4.093, 8.239], [2.745, 10.525, 9.53], [3.086, 4.376, 8.095], [7.235, 6.415, 3.009], [6.724, 8.902, 5.991], [1.715, 4.059, 2.935], [9.543, 5.182, 4.847], [10.498, 2.644, 0.996], [3.676, 7.678, 7.113], [0.995, 8.955, 2.097], [0.668, 6.917, 8.342], [10.362, 1.34, 9.092], [8.131, 1.345, 6.761], [8.179, 2.2, 3.494], [4.433, 2.823, 10.174]]}}, "run_times": ["melt and quench on the learned potential PET-MAD-S 1.6 (with VASP's single points, to correct its pressure), 6 runs (99 to 102 atoms): 6,798 to 7,654 s each on 4 vCPUs (AMD EPYC).", "r²SCAN+rVV10 relaxation in VASP, 6 runs (99 to 102 atoms): 729 to 2,348 s each on 16 vCPUs (AMD EPYC, Intel Xeon).", "r²SCAN response to a field in VASP, 4 runs (99 to 102 atoms): 1,176 to 3,836 s each on 16 vCPUs (AMD EPYC, Intel Xeon).", "r²SCAN+rVV10 force constants in VASP, 4 runs (99 to 102 atoms): 1,493 to 2,117 s each on 16 vCPUs (AMD EPYC, Intel Xeon).", "r²SCAN+rVV10 elastic constants in VASP, 6 runs (99 to 102 atoms): 2,243 to 5,336 s each on 16 vCPUs (AMD EPYC, Intel Xeon).", "HSE06 levels in VASP, 4 runs (99 to 102 atoms): 237 to 423 s each on 16 vCPUs (AMD EPYC, Intel Xeon).", "r²SCAN optical spectrum in VASP, 4 runs (99 to 102 atoms): 1,015 to 1,785 s each on 16 vCPUs (AMD EPYC).", "r²SCAN response to a field in VASP (again, by damped steps, as the Born charges had missed their sum rule) (102 atoms): 3,013 s on 16 vCPUs (Intel Xeon)."]}